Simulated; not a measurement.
{"formula": "Ca3GaAs3", "space_group": "Pnma", "property": "electric field gradients and quadrupole couplings", "method": {"name": "r²SCAN", "program": "dft", "known_error": "In our tests on 74 crystals, 83 quadrupole couplings of various elements lay typically 10% from the measured ones, and within 25% four times in five, though small ones can be far off."}, "notes": ["The gradients are for atoms at rest. Vzz is the tensor's principal value of largest size. A coupling is the size of eQVzz/h, for the isotope's tabulated quadrupole moment Q (Stone, IAEA, INDC(NDS)-0833, 2021). A site's number counts its element's sites in the structure's order."], "caution": "Some of these results are doubtful; see the notes after them.", "values": {"sites": {"Ca1": {"Vzz_1e21_V_per_m2": 1.86, "asymmetry": 0.46, "isotope": "43Ca", "quadrupole_coupling_size_MHz": 1.83, "highest_NQR_line_MHz": 0.384}, "Ca2": {"Vzz_1e21_V_per_m2": 2.66, "asymmetry": 0.06, "isotope": "43Ca", "quadrupole_coupling_size_MHz": 2.63, "highest_NQR_line_MHz": 0.563}, "Ca3": {"Vzz_1e21_V_per_m2": 1.31, "asymmetry": 0.45, "isotope": "43Ca", "quadrupole_coupling_size_MHz": 1.29, "highest_NQR_line_MHz": 0.271}, "Ga": {"Vzz_1e21_V_per_m2": 1.3, "asymmetry": 0.81, "isotope": "69Ga", "quadrupole_coupling_size_MHz": 5.39, "highest_NQR_line_MHz": 2.98}, "As1": {"Vzz_1e21_V_per_m2": -15.5, "asymmetry": 0.77, "Vzz_axis": "at 86° to its shortest bond (to Ga)", "isotope": "75As", "quadrupole_coupling_size_MHz": 117, "highest_NQR_line_MHz": 63.9}, "As2": {"Vzz_1e21_V_per_m2": 19.6, "asymmetry": 0.34, "Vzz_axis": "towards a neighbouring Ga", "isotope": "75As", "quadrupole_coupling_size_MHz": 148, "highest_NQR_line_MHz": 75.3}, "As3": {"Vzz_1e21_V_per_m2": 17.0, "asymmetry": 0.04, "Vzz_axis": "towards a neighbouring Ga", "isotope": "75As", "quadrupole_coupling_size_MHz": 128, "highest_NQR_line_MHz": 64.1}}}, "structure": {"cell": {"a": 12.216, "b": 4.192, "c": 13.42}, "sites": [["Ca", "4c", 0.0647, 0.25, 0.1084], ["Ca", "4c", 0.2733, 0.25, 0.2847], ["Ca", "4c", 0.3526, 0.25, 0.9991], ["Ga", "4c", 0.0625, 0.25, 0.7025], ["As", "4c", 0.0421, 0.25, 0.3506], ["As", "4c", 0.1057, 0.25, 0.8864], ["As", "4c", 0.2483, 0.25, 0.6225]], "relaxed_in": "r²SCAN", "starting_structure": "a calculated one from the Materials Project"}, "ground_state": {"method": "r²SCAN", "program": "dft", "energy_above_hull_meV_per_atom": 0, "magnetic_order": "none"}, "notes_on_the_results": {"notes": ["By Löwdin's projections, As1's p orbital along the axis of Vzz holds 1.52 electrons, and the two across it 1.25 each on average; As2's p orbital along the axis of Vzz holds 1.17 electrons, and the two across it 1.48 each on average; As3's p orbital along the axis of Vzz holds 1.18 electrons, and the two across it 1.47 each on average. These counts move charge from anions to cations, so they compare only between sites with like neighbours, and to about 0.03 electron. In our tests such counts followed large changes of a gradient, but not always those of about 10%.", "Where the asymmetry is near 1, Vzz's sign and axis say little.", "The remaining notes are on the crystal's structure and ground state.", "At its size, the gap in r²SCAN is typically 20 to 40% too narrow, by our tests, and can be under half the real one."]}, "run_times": {"this_property": ["r²SCAN single point with electric field gradients (28 atoms, 81 k-points): 15 s on 16 vCPUs (AMD EPYC).", "r²SCAN single point (28 atoms, 81 k-points): 26 s on 16 vCPUs (AMD EPYC).", "Together these used 11 vCPU-minutes."]}}